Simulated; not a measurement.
{"formula": "MgTe", "space_group": "R3m", "property": "effective masses", "method": {"name": "r²SCAN+rVV10 without spin–orbit coupling or phonons, as the bare bands' conductivity masses, averaged over each edge's carriers at 300 K", "program": "The DFT code and BoltzTraP2 26.3.1", "known_error": "In our tests against HSE06 with spin–orbit coupling, r²SCAN's mean masses were 8% off for the electrons of 12 semiconductors and 13% off for the holes of nine, which were mostly too light."}, "notes": ["A carrier's mass is the harmonic mean over directions.", "The distance to the next band is the least at one k-point, among the states within 0.1 eV of the edge.", "Spin–orbit coupling on its heavy atoms can change the masses markedly.", "The remaining notes are on the crystal's structure and ground state.", "The gap in r²SCAN+rVV10 is typically 20 to 30% too narrow, by our tests.", "With spin–orbit coupling a gap in r²SCAN+rVV10 is usually too narrow, so it needn't be nearer the real one than the gap without."], "values": {"electron_mass_mₑ": 0.2, "electron_masses_by_direction_mₑ": {"in the ab plane": 0.2, "along c": 0.19}, "electron_density_of_states_mass_mₑ": 0.19, "effective_density_of_conduction_states_at_300_K_per_cm3": 2.2e+18, "conduction_bottom_at": "Γ", "distance_to_the_next_conduction_band_eV": 0.55, "hole_mass_mₑ": 1.4, "hole_masses_by_direction_mₑ": {"in the ab plane": 1.5, "along c": 1.2}, "hole_density_of_states_mass_mₑ": 2.7, "effective_density_of_valence_states_at_300_K_per_cm3": 1.1e+20, "valence_top_at": "Γ", "distance_to_the_next_valence_band_eV": 0.0}, "structure": {"cell": {"a": 4.559, "c": 33.413}, "sites": [["Mg", "3a", 0, 0, 0], ["Mg", "3a", 0, 0, 0.222], ["Mg", "3a", 0, 0, 0.4444], ["Te", "3a", 0, 0, 0.0835], ["Te", "3a", 0, 0, 0.3056], ["Te", "3a", 0, 0, 0.528]], "relaxed_in": "r²SCAN+rVV10", "starting_structure": "a calculated one from the Alexandria database"}, "ground_state": {"method": "r²SCAN+rVV10", "program": "dft", "energy_above_hull_meV_per_atom": 0, "magnetic_order": "none"}, "run_times": {"this_property": ["r²SCAN+rVV10 single point with band energies, 2 runs (6 atoms, 50 k-points): 11 s (bands at 52 k-points) and 13 s (bands at 42 k-points) on 4 vCPUs (AMD EPYC).", "r²SCAN+rVV10 single point with band energies, 4 runs (6 atoms, 50 k-points): from 8 s (bands at 168 k-points) to 12 s (bands at 220 k-points) on 16 vCPUs (AMD EPYC), summing to 39 s.", "BoltzTraP2, band interpolation and Boltzmann transport (6 atoms, 9 bands, 450 irreducible k-points): 27 s on 4 vCPUs (AMD EPYC).", "Together these used 14 vCPU-minutes."]}}